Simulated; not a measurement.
{"formula": "K2CeBr4F2", "space_group": "C2/m", "property": "orbital make-up of the electronic states", "method": {"name": "r²SCAN+rVV10, with Löwdin's projections of the states", "program": "our DFT code", "known_error": "In our tests on 61 crystals, our DFT code and VASP agreed within 0.05 eV on a centre and 1 point on a share nine times in ten, but another choice of orbitals often changes a share by 10 to 60% of itself, and typically moves a centre by 0.1 eV, or by 0.3 for an early metal's d and 0.7 for a metal's p."}, "notes": ["Our DFT code projects the states on free atoms' orbitals, made orthogonal by Löwdin's method, and our own script averages over energy, so counts and shares are approximate.", "A shell's centre is the mean energy of the middle 80% of its filled states, over all its element's atoms, and its marks are the means around their 10% and 90% points. Its count includes its share of the bonds, so a formally empty shell has one too.", "What a shell has below the lowest energy that is counted, as in the 2s bands of N, O and F, is left out, so its count can be short.", "Energies are from the valence-band top, and states are counted down to −12 eV, or −17 for K 3p. A shell may have gaps between its marks, so its centre is a mean and needn't be a level. Weight in a distant band can pull a mark far out, and the centre too.", "The shares of the highest filled and the lowest empty state are means over any states that are degenerate with them. Those within 0.3 eV can differ, since a flatter band nearby can outweigh that state.", "The rest of the states lies in shells that aren't named, such as most elements' outer s, or in no orbital, as between the atoms. Most metals' empty p shells aren't projected on, so their neighbours' counts and shares take in part of that weight.", "The d shell of Ce is wide enough to take in part of the neighbours' states, so its weight in the filled states can be too high.", "These states are calculated without spin–orbit coupling, which would split Br 4p and Ce 4f.", "The remaining notes are on the crystal's structure and ground state.", "The gap of a halide in r²SCAN+rVV10 is typically 25 to 35% too narrow, by our tests."], "values": {"filled_shells": {"K 3p": {"electrons_per_atom": 6.0, "centre_eV": -12.13, "lower_mark_eV": -12.2, "upper_mark_eV": -12.1}, "Ce 5d": {"electrons_per_atom": 1.5, "centre_eV": -2.81, "lower_mark_eV": -4.3, "upper_mark_eV": -1.2}, "Ce 4f": {"electrons_per_atom": 0.9, "centre_eV": -1.85, "lower_mark_eV": -3.5, "upper_mark_eV": -0.5}, "Br 4p": {"electrons_per_atom": 5.4, "centre_eV": -1.33, "lower_mark_eV": -2.2, "upper_mark_eV": -0.4}, "F 2p": {"electrons_per_atom": 5.4, "centre_eV": -3.68, "lower_mark_eV": -4.6, "upper_mark_eV": -2.9}}, "shares_within_0.3_eV_of_the_valence_band_top_percent": {"Br 4p": 93, "Ce 4f": 3, "Ce 5d": 2, "F 2p": 1, "the rest": 1}, "shares_within_0.3_eV_of_the_conduction_band_bottom_percent": {"Ce 4f": 96, "Br 4p": 4}, "shares_of_the_highest_filled_state_percent": {"Br 4p": 88, "Ce 4f": 12}, "shares_of_the_lowest_empty_state_percent": {"Ce 4f": 100}}, "structure": {"cell": {"a": 11.665, "b": 7.83, "c": 5.645, "beta": 101.23}, "sites": [["K", "4i", 0.3268, 0, 0.6743], ["Ce", "2a", 0, 0, 0], ["Br", "8j", 0.1091, 0.2634, 0.7864], ["F", "4i", 0.142, 0, 0.2906]], "relaxed_in": "r²SCAN+rVV10", "starting_structure": "a calculated one from the Alexandria database"}, "ground_state": {"method": "r²SCAN+rVV10", "program": "our DFT code", "energy_above_hull_meV_per_atom": 85, "magnetic_order": "none"}, "notes_on_the_results": {"notes": ["The highest energy at which K 3p holds most of the states is −12.03 eV, and the next band begins 7.30 eV above that."]}, "run_times": {"this_property": ["Our DFT code, r²SCAN+rVV10 single point with density of states (9 atoms, 80 k-points, 810-point k-mesh for the density of states): 29 s on 16 vCPUs (Intel Xeon)."]}}